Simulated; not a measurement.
{"formula": "NiCoP4O12", "space_group": "C2/c", "property": "dielectric response", "method": {"name": "r²SCAN+U (U = 2.4 eV on Ni and 2.3 eV on Co) finite displacements for the vibrations and the Born charges, by forces and Berry phases, and HSE06 perturbation theory for the electronic permittivity, at 0 K, in its magnetic order", "program": "dft", "known_error": "In our tests of this method on magnetic insulators in which HSE06 gave a value, most of them with a U, the electronic permittivity was typically 5% from the measured one (12 crystals, whose mean errors reached 10%), and the static one typically 7% (15, many measured at room temperature, whose mean errors reached 21%)."}, "notes": ["Perturbation theory here doesn't take r²SCAN with spin, so the electronic permittivity is HSE06's, on the same structure.", "The indices and the reflectance, at normal incidence, hold well below the gap and above the vibrations, and the polarisability is by Clausius and Mossotti's relation. A single permittivity is a mean over directions, and the single index and the reflectance follow from the mean electronic permittivity. The principal indices are listed lowest first, and the birefringence is their spread.", "Tensors have x along a and y in the plane of a and b, and a Born tensor is that of the atom at its site's listed position, with a row for each direction of the field. An element's sites are numbered in the structure's order.", "The listed frequencies are harmonic, at Γ and transverse, with each degenerate set given once. Stability away from Γ wasn't calculated.", "The remaining notes are on the crystal's structure and ground state.", "In our tests on oxides, the gap in r²SCAN with a U missed measured ones by 0.5 eV on average, and was about as often too wide as too narrow.", "r²SCAN+U can choose the wrong magnetic order, or give one to a crystal that really has none."], "structure": {"cell": {"a": 11.72, "b": 8.29, "c": 9.875, "beta": 118.26}, "sites": [["Ni", "4c", 0.25, 0.25, 0], ["Co", "4e", 0, 0.5549, 0.25], ["P", "8f", 0.0092, 0.2365, 0.4761], ["P", "8f", 0.1962, 0.0074, 0.697], ["O", "8f", 0.0346, 0.3802, 0.4079], ["O", "8f", 0.0503, 0.2547, 0.9181], ["O", "8f", 0.0766, 0.1105, 0.1561], ["O", "8f", 0.1424, 0.1409, 0.5646], ["O", "8f", 0.2025, 0.4162, 0.8249], ["O", "8f", 0.2343, 0.0773, 0.8491]], "relaxed_in": "r²SCAN+U (U = 2.4 eV on Ni and 2.3 eV on Co)", "starting_structure": "a calculated one from the Alexandria database"}, "values": {"static_permittivity": 5.64, "electronic_permittivity": 2.69, "ionic_permittivity": 2.94, "refractive_index": 1.64, "principal_refractive_indices": [1.63, 1.643, 1.651], "birefringence": 0.021, "reflectance_below_the_gap": 0.059, "electronic_polarisability_Å3_per_formula_unit": 18.2, "static_permittivity_tensor": [[5.8, 0, 0.4], [0, 5.73, 0], [0.4, 0, 5.38]], "electronic_permittivity_tensor": [[2.66, 0, 0.01], [0, 2.73, 0], [0.01, 0, 2.69]], "born_charges_e": [{"site": "Ni", "mean": 2.24, "tensor": [[2.22, 0, -0.16], [-0.11, 2.15, -0.05], [-0.23, 0.25, 2.35]]}, {"site": "Co", "mean": 2.5, "tensor": [[2.4, 0, -0.16], [0, 2.52, 0], [0.05, 0, 2.58]]}, {"site": "P1", "mean": 3.67, "tensor": [[3.59, 0.28, 0.13], [-0.38, 3.96, 0.2], [0.14, -0.39, 3.47]]}, {"site": "P2", "mean": 3.66, "tensor": [[3.54, -0.69, 0.4], [0.06, 3.77, 0.17], [0.3, 0.22, 3.67]]}, {"site": "O1", "mean": -1.5, "tensor": [[-1.17, -0.46, 0.31], [-0.35, -1.94, 0.54], [0.25, 0.66, -1.4]]}, {"site": "O2", "mean": -1.61, "tensor": [[-2.01, -0.06, 0.34], [-0.32, -1.28, 0.44], [0.37, 0.25, -1.53]]}, {"site": "O3", "mean": -1.75, "tensor": [[-1.62, 0.73, -0.54], [0.8, -2.08, 0.86], [-0.52, 0.77, -1.55]]}, {"site": "O4", "mean": -1.73, "tensor": [[-1.45, 0.68, -0.65], [0.55, -1.92, 0.9], [-0.58, 0.93, -1.83]]}, {"site": "O5", "mean": -1.64, "tensor": [[-2.16, -0.62, 0.05], [-0.41, -1.45, 0.39], [-0.09, 0.26, -1.29]]}, {"site": "O6", "mean": -1.47, "tensor": [[-1.03, 0.2, 0.12], [0.19, -1.39, -0.65], [0.22, -0.68, -2.0]]}], "infrared_active_frequencies_cm-1": [98, 108, 134, 140, 141, 160, 171, 181, 188, 195, 215, 216, 224, 231, 247, 249, 262, 273, 296, 312, 324, 333, 342, 345, 370, 372, 404, 413, 454, 459, 494, 494, 517, 532, 543, 563, 577, 584, 709, 710, 730, 735, 997, 1010, 1010, 1021, 1081, 1099, 1106, 1107, 1275, 1286, 1292, 1324], "permittivity_that_each_adds": [0.04, 0.0, 0.0, 0.04, 0.05, 0.15, 0.11, 0.05, 0.13, 0.0, 0.08, 0.07, 0.11, 0.0, 0.09, 0.24, 0.15, 0.05, 0.03, 0.1, 0.02, 0.03, 0.01, 0.01, 0.03, 0.02, 0.01, 0.0, 0.01, 0.02, 0.19, 0.24, 0.07, 0.0, 0.07, 0.01, 0.02, 0.01, 0.03, 0.01, 0.03, 0.01, 0.22, 0.01, 0.01, 0.16, 0.06, 0.0, 0.01, 0.0, 0.02, 0.01, 0.08, 0.04], "other_optical_frequencies_cm-1": [71, 82, 96, 109, 133, 151, 160, 177, 185, 189, 203, 219, 225, 234, 247, 284, 286, 315, 331, 346, 347, 382, 389, 400, 411, 432, 443, 447, 450, 502, 531, 567, 568, 598, 605, 658, 677, 785, 808, 914, 914, 1035, 1040, 1062, 1072, 1129, 1148, 1276, 1284, 1307, 1340], "highest_polar_longitudinal_frequency_cm-1": 1371}, "ground_state": {"method": "r²SCAN+U", "program": "dft", "energy_above_hull_meV_per_atom": 0, "magnetic_order": "antiferromagnetic"}, "notes_on_the_results": {"notes": ["Of the 2.94 that the ions add to the mean permittivity, 0.24 comes from the vibration at 494 cm⁻¹ (kinetic energy 62% O and 35% P) and 0.24 from that at 249 cm⁻¹ (47% Ni, 40% O and 10% Co). The lowest vibration that adds 0.1 or more is at 160 cm⁻¹ (54% O, 26% Ni and 16% Co), and adds 0.15. The polar vibrations' mean frequency, weighted by what each adds and taken over inverse squares, is 280 cm⁻¹. That leaves out those under 141 cm⁻¹, which together add only 0.08.", "The lowest optical vibration's kinetic energy is 90% O, and the highest one's 59% O and 40% P.", "The structure's symmetry forbids piezoelectricity.", "A comparison in PBEsol, with a U of 3.32 eV on Co and 6.2 eV on Ni, on the crystal relaxed again, gave no result. One of its runs stopped before its end. That relaxation, and any run in PBEsol with phonons or Berry phases, count in this record's times, but not in its values."]}, "run_times": {"this_property": ["r²SCAN+U finite-difference Γ-point phonons with their ground state (72 atoms, 18 k-points, spin-polarised): 49 min on 16 vCPUs (AMD EPYC).", "r²SCAN+U single point with Berry-phase polarisation, 55 runs (72 atoms, 18 k-points, spin-polarised): 18 s to 3.1 min each on 16 vCPUs, summing to 70 min.", "HSE06 single point (72 atoms, 4 k-points, spin-polarised): 14 min on 16 vCPUs (AMD EPYC).", "HSE06 DFPT permittivity and Born charges with their ground state (72 atoms, 4 k-points, further k-points of its own for the field's response, spin-polarised): 13 min on 32 vCPUs (AMD EPYC).", "PBEsol+U single point, 3 runs (72 atoms, spin-polarised): from 21 s (18 k-points) to 40 s (60 k-points) on 16 vCPUs (AMD EPYC), summing to 86 s.", "PBEsol+U search for the lowest filling of the orbitals (72 atoms, 6 k-points, spin-polarised, light settings): 4.6 min on 16 vCPUs (AMD EPYC).", "PBEsol+U relaxation (72 atoms, 18 k-points, spin-polarised, 8 steps): 49 s on 16 vCPUs (AMD EPYC).", "PBEsol+U single point with band energies, 2 runs (72 atoms, 60 k-points, spin-polarised): 62 s (bands at 16 k-points) and 1.8 min (bands at 61 k-points) on 16 vCPUs.", "PBEsol+U DFPT Γ-point phonons, permittivity and Born charges with their ground state, unfinished (72 atoms, 18 k-points, spin-polarised): 3.1 h on 16 vCPUs (AMD EPYC).", "Together these used 95 vCPU-hours."]}}